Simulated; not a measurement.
{"step": "MoHCp(CO)3* + H* → MoCp(CO)3* + H2*", "abbreviations": {"Cp": "cyclopentadienyl, C5H5"}, "face": "Mo(110)", "about": "Part of a network of reactions for the thermal atomic layer deposition of Mo on itself. The slab was cut from the crystal at rev-vdW-DF2's lattice (a = 3.149 Å), and is 6.7 Å thick, with its lowest 50% of atoms held. In rev-vdW-DF2's tests of this slab with Cl, CO and an adatom, a finer k-mesh than the energies' moved an energy of adsorption by up to 0.03 eV (1.5%), a wider cell (where the site was the same) by 0.02 eV (0.8%), and more held layers by 0.02 eV (0.9%), where the percentages are of those energies' mean size. ", "method": "Plane-wave PAW DFT in our DFT code. rev-vdW-DF2 made the structures and vibrations, from starts that learned potentials proposed, and r²SCAN+rVV10, optB88-vdW and RPBE are single points on those structures. optB88-vdW is close kin to rev-vdW-DF2, so their agreement shows little, and RPBE has no dispersion, so it binds large fragments too weakly. A star marks what is adsorbed. Each fragment is alone in its cell on a clean face, where a film that grows is crowded and rough. Energies are electronic, with no zero-point energy unless they say so. The slab is Mo100, with its lowest 50 atoms held, in a cell of 1.75 nm² by 25 Å, with a dipole correction. Its k-mesh is 2×2 shifted for structures and 3×3 for energies, which are extrapolated from a Gaussian smearing of 0.2 eV. Each energy had a search for lower electronic states. rev-vdW-DF2's also tested for a magnet, and the other methods have spin only where it found one. Reactants and products are each at their lowest found, and apart, from runs that aren't among those timed here. For a metal complex that any cycle doses, a whole silane, H2, O2, O3 and N2O, that is only among the forms in which it lands from the gas.", "search": "The learned potential PET-MAD began 36 scans and 80 guesses with the bonds half made, and refined the lowest. Another learned potential climbed from 32 copies of the lowest tops.", "known_errors": ["Against 9 binding energies of H, O and small molecules on Ru, Rh and Ir, derived from measurements, the mean absolute error was 0.33 eV (29% of the mean size) in rev-vdW-DF2, 0.49 (43%) in r²SCAN+rVV10, 0.33 (29%) in optB88-vdW and 0.29 (25%) in RPBE. In rev-vdW-DF2, all of them were too strong. RPBE's error is mostly that of NH₃ and two alkanes, which it binds too weakly or not at all. In rev-vdW-DF2, 7 differences between them of over 0.2 eV (0.61 on average) were 25% off, and 100% had the right sign. So rev-vdW-DF2 missed our pass mark (0.2 eV and 25%, with differences under 50% off and 85% right in sign). Trends between faces are barely tested. No measured case had a halogen, a precursor or a large ligand, or was on Mo or a compound.", "In all 26 whole reactions that were checked against tabulated enthalpies (of metal halides, carbonyls and RuO₄), all four methods put the way from the gaseous precursor to the film too far uphill, by a mean 1.6 to 1.9 eV a molecule (47% to 57% of the mean size). Their spread doesn't show this error, and how it's shared among the steps is unknown.", "A random 162 steps were searched again on PET-MAD alone, about three times as hard and from another seed. In rev-vdW-DF2 its top was over 0.1 eV lower (about 14% of a typical barrier) in 24, and that much higher in 11. Only 10 of the lower ones were converged saddles that lead to the products, and those were at most 0.5 eV lower.", "As a test of the program alone, VASP made r²SCAN+rVV10 single points on the same structures for 1099 steps of smaller fragments without spin. Its barriers differed from our DFT code's by a mean 0.004 eV (0.6% of their mean size), and by at most 0.03."], "outcome": "Its barrier is unknown, which doesn't show that the step is slow. DFT converged no saddle on the lowest proposed path, and gave no sound estimate of its top.", "reaction_energy_eV": {"rev-vdW-DF2": -0.08, "r²SCAN+rVV10": -0.07, "optB88-vdW": -0.08, "RPBE": -0.18, "range": "0.11 eV, 107% of their mean size (0.01 eV without RPBE)", "signs": "agree"}, "notes": ["Whatever has over nine atoms other than H is in a wider cell than the rest. Each energy is taken against its own cell's clean slab."], "run_times": ["a search for a fragment's poses with the learned potential PET-MAD (118 atoms): 1,747 s on 16 vCPUs (AMD EPYC).", "a search for a step's saddles with the learned potential PET-MAD (119 atoms): 3,298 s on 16 vCPUs (Intel Xeon).", "rev-vdW-DF2 search for a saddle and its ends in our DFT code, with the learned potential PET-MAD choosing the steps (119 atoms): 6,866 s on 16 vCPUs (AMD EPYC).", "rev-vdW-DF2 relaxation of a slab in our DFT code (100 atoms): 112 s on 16 vCPUs (AMD EPYC).", "rev-vdW-DF2 single point on a slab in our DFT code, with a search for lower electronic states, 2 runs (100 atoms): 64 to 610 s each on 16 vCPUs (AMD EPYC).", "r²SCAN+rVV10 single point on a slab in our DFT code, with a search for lower electronic states (100 atoms): 253 s on 16 vCPUs (AMD EPYC).", "optB88-vdW single point on a slab in our DFT code, with a search for lower electronic states (100 atoms): 78 s on 16 vCPUs (AMD EPYC).", "RPBE single point on a slab in our DFT code, with a search for lower electronic states (100 atoms): 63 s on 16 vCPUs (AMD EPYC).", "searches for saddles and their ends with a learned potential, and not DFT (119 atoms): 19 s on one shared H100.", "rev-vdW-DF2 relaxation of a held top in our DFT code, with the learned potential PET-MAD choosing the steps (119 atoms): 193 s on 16 vCPUs (AMD EPYC)."]}